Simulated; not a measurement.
{"formula": "Tl4Y3UTe8", "space_group": "R-3m", "property": "Bader charges", "method": {"name": "r²SCAN+rVV10, with Bader's analysis of the density", "program": "our DFT code", "known_error": "In our tests on over 100 crystals, our DFT code's and VASP's mean charges of an element differed by 0.01 e in the median, and by about 0.3 e at most, in perchlorates, where our DFT code's match a calculation with all the electrons."}, "notes": ["A Bader charge is not an oxidation state: in a salt it's usually smaller, and in an alloy it also counts how the atoms share the space.", "Our own script averages the atoms' charges, and gives any maximum of the density on a bond between two like atoms of a non-metal or metalloid to those atoms.", "The values leave out spin–orbit coupling.", "The remaining notes are on the crystal's structure and ground state.", "A partly filled 5f shell has several states in r²SCAN, and a calculation can end in one that is up to 0.1 eV per atom above the lowest, with another gap and another ranking of the magnetic orders.", "The ground state's moments on uranium are the spins alone, without the orbital moments that spin–orbit coupling brings. The real moments on uranium, and their order, may be quite different, or they may vanish.", "With moments on an open 5f shell, the gap in r²SCAN+rVV10 was typically one to two thirds of HSE06's in our tests, both without spin–orbit coupling, which may narrow them.", "With spin–orbit coupling a gap in r²SCAN+rVV10 is usually too narrow, so it needn't be nearer the real one than the gap without.", "r²SCAN+rVV10 can choose the wrong magnetic order, or give one to a crystal that really has none."], "caution": "The crystal's structure or ground state is in some doubt; see the notes after the results.", "structure": {"cell": {"a": 8.883, "c": 24.3}, "sites": [["Tl", "3a", 0, 0, 0], ["Tl", "9e", 0.5, 0, 0], ["Y", "9d", 0.5, 0, 0.5], ["U", "3b", 0, 0, 0.5], ["Te", "6c", 0, 0, 0.2383], ["Te", "18h", 0.1636, 0.8364, 0.0939]], "relaxed_in": "r²SCAN+rVV10", "starting_structure": "a calculated one from the Alexandria database"}, "values": {"mean_charges_e": {"Tl": 0.5, "Y": 1.85, "U": 1.68, "Te": -1.15}, "mean_basin_volumes_Å3": {"Tl": 32.1, "Y": 16.7, "U": 24.2, "Te": 43.9}}, "ground_state": {"method": "r²SCAN+rVV10", "program": "our DFT code", "energy_above_hull_meV_per_atom": 3, "magnetic_order": "antiferromagnetic"}, "notes_on_the_results": {"notes": ["The remaining notes are on the crystal's structure and ground state.", "The ground state's band edges weren't searched for again with spin–orbit coupling, so its gap with that may be too wide."]}, "run_times": {"this_property": ["Our DFT code, r²SCAN+rVV10 single point with Bader charges (32 atoms, 49 k-points, spin-polarised): 14 min on 16 vCPUs (Intel Xeon)."]}}